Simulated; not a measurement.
{"formula": "CaMg14Zr", "space_group": "P4/mmm", "property": "relaxed structure and formation energy", "method": {"name": "r²SCAN", "program": "dft", "known_error": "On alloys and other crystals with few anions or none in our tests, it missed measured formation enthalpies by 0.05 eV per atom and volumes by 1.5% on average. Its competing phases and elements may have used any of our builds. Put on one zero, their energies agreed within 0.13 meV per atom in nine of ten, but about one magnetic run in fifty ended in another state."}, "notes": ["A learned potential took the relaxation's first steps, and DFT finished it. No distortion of lower symmetry was looked for, except any that an order of spins or orbitals brings, so the crystal may be unstable against one.", "The hull is built from a list of measured and predicted phases of these elements, in the same method. Most of those were relaxed by a learned potential and then loosely by DFT, which in a few left the potential's cell as it was.", "In our tests the cohesive energies of 22 transition metals missed by 0.4 eV per atom on average, and a compound carries its elements' errors in proportion.", "The states at the Fermi level are averaged over about 0.1 eV.", "A label such as Mg1 counts that element's sites, in the structure's order."], "structure": {"cell": {"a": 6.802, "c": 8.051}, "sites": [["Ca", "1a", 0, 0, 0], ["Mg", "1b", 0, 0, 0.5], ["Mg", "1d", 0.5, 0.5, 0.5], ["Mg", "2e", 0, 0.5, 0.5], ["Mg", "2f", 0, 0.5, 0], ["Mg", "8r", 0.2601, 0.2601, 0.2596], ["Zr", "1c", 0.5, 0.5, 0]], "relaxed_in": "r²SCAN", "before_relaxation": {"source": "a calculated one from the Alexandria database", "space_group": "P4/mmm", "cell": {"a": 6.734, "c": 8.286}, "sites": [["Ca", "1a", 0, 0, 0], ["Mg", "1b", 0, 0, 0.5], ["Mg", "1d", 0.5, 0.5, 0.5], ["Mg", "2e", 0, 0.5, 0.5], ["Mg", "2f", 0, 0.5, 0], ["Mg", "8r", 0.2605, 0.2605, 0.2575], ["Zr", "1c", 0.5, 0.5, 0]]}}, "values": {"formation_energy_eV_per_atom": 0.017, "energy_above_hull_meV_per_atom": 45, "cohesive_energy_eV_per_atom": 1.97, "band_gap_eV": 0.0, "states_at_fermi_level_per_eV_per_atom": 0.49, "unenhanced_sommerfeld_coefficient_mJ_per_K2_per_mol_of_atoms": 1.16, "density_g_per_cm3": 2.1, "volume_Å3_per_atom": 23.28, "magnetic_order": "none", "list_of_orders": [{"order": "spins opposed in all of the Zr–Zr pairs at 6.80 Å and none at 8.05 Å (0.5 μB on Zr)", "energy_meV_per_magnetic_atom": -7.5}, {"order": "spins opposed in half of the Zr–Zr pairs at 6.80 Å and all at 8.05 Å (0.3 μB on Zr)", "energy_meV_per_magnetic_atom": -5.0}, {"order": "parallel spins (0.4 μB on Zr)", "energy_meV_per_magnetic_atom": -1.2}, {"order": "no moments", "energy_meV_per_magnetic_atom": 0}], "dimensions_of_bonding": 3, "is_polar": false, "nearest_neighbours_Å": {"Mg–Mg": 3.01, "Mg–Zr": 3.11, "Ca–Mg": 3.26}, "neighbours": {"Ca": "12 Mg (8 at 3.26 and 4 at 3.40 Å) [cuboctahedron]", "Mg1": "12 Mg (8 at 3.16 and 4 at 3.40 Å) [distorted cuboctahedron]", "Mg2": "12 Mg (8 at 3.01 and 4 at 3.40 Å) [cuboctahedron]", "Mg3": "12 Mg (8 at 3.09 and 4 at 3.40 Å) [distorted cuboctahedron]", "Mg4": "8 Mg at 3.19 Å, 2 Ca at 3.40 Å and 2 Zr at 3.40 Å [cuboctahedron]", "Mg5": "10 Mg at 3.01 to 3.54 Å, 1 Zr at 3.11 Å and 1 Ca at 3.26 Å", "Zr": "12 Mg (8 at 3.11 and 4 at 3.40 Å) [cuboctahedron]"}, "lowest_mixture_of_other_formulas": [{"formula": "Mg", "share_of_atoms": 0.688}, {"formula": "CaMg2", "space_group": "P6_3/mmc", "share_of_atoms": 0.188, "formation_energy_eV_per_atom": -0.131, "structure_is_from": "the Materials Project"}, {"formula": "MgZr", "space_group": "P4/nmm", "share_of_atoms": 0.125, "formation_energy_eV_per_atom": -0.023, "structure_is_from": "OQMD"}], "energy_above_that_mixture_meV_per_atom": 45}, "notes_on_the_results": {"notes": ["The formation energy is relative to fcc Ca, hcp Mg and ω-Zr (lower in r²SCAN than its usual form).", "Another structure of this formula, one from the Materials Project in space group P-6m2, lies 21 meV per atom above the crystal.", "This is the lowest state found from seven collinear starts. The list's distances and energies, per Zr, are from rougher runs with fewer k-points, on the structure relaxed from parallel spins. With the two compared states relaxed and with the full k-points, the lowest of them loses its moments."]}, "run_times": {"relaxation_and_ground_state": ["The learned potential PET-MAD, first guess at the structure, which DFT may not use (16 atoms): 15 s on 4 vCPUs (Intel Xeon).", "r²SCAN single point, 6 runs (16 atoms): from 12 s (5×5×5 k-mesh, light settings) to 22 s (36 k-points, spin-polarised) on 4 vCPUs (AMD EPYC), summing to 89 s.", "r²SCAN single point, 11 runs: from 8 s (16 atoms, 5×5×5 k-mesh, spin-polarised, light settings) to 1.8 min (32 atoms, 300 k-points, spin-polarised) on 16 vCPUs (AMD EPYC), summing to 5.5 min.", "r²SCAN relaxation (16 atoms, 96 k-points, 7 steps): 12 s on 16 vCPUs (AMD EPYC).", "r²SCAN single point with band energies (16 atoms, 128 k-points, bands at 88 k-points): 13 s on 16 vCPUs (AMD EPYC).", "Together these used 1.7 vCPU-hours."]}}